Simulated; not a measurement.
{"step": "Ir(EtCp)(cod)* + O* → Ir(EtCp)* + cyclo[CH(O)CH2CH2CHCHCH2CH2CH]*", "abbreviations": {"EtCp": "ethylcyclopentadienyl, C7H9", "cod": "1,5-cyclooctadiene, C8H12"}, "face": "Ir(211)", "about": "Part of a network of reactions for the thermal atomic layer deposition of Ir on itself. The slab was cut from the crystal at rev-vdW-DF2's lattice (a = 3.859 Å), and is 8.5 Å thick, with its lowest 50% of atoms held. It has (111) terraces three atoms wide, between (100) steps. In rev-vdW-DF2's tests of this slab with Cl, CO and an adatom, a finer k-mesh than the energies' moved an energy of adsorption by up to 0.008 eV (0.4%), a wider cell (where the site was the same) by 0.009 eV (0.5%), and more held layers by 0.02 eV (1.2%), where the percentages are of those energies' mean size.", "method": "Plane-wave PAW DFT in our DFT code. rev-vdW-DF2 made the structures and vibrations, from starts that learned potentials proposed, and r²SCAN+rVV10, optB88-vdW and RPBE are single points on those structures. optB88-vdW is close kin to rev-vdW-DF2, so their agreement shows little, and RPBE has no dispersion, so it binds large fragments too weakly. A star marks what is adsorbed. Each fragment is alone in its cell on a clean face, where a film that grows is crowded and rough. Energies are electronic, with no zero-point energy unless they say so. The slab is Ir120, with its lowest 60 atoms held, in a cell of 1.82 nm² by 27.5 Å, with a dipole correction. Its k-mesh is 2×2 shifted for structures and 2×2 shifted for energies, which are extrapolated from a Gaussian smearing of 0.2 eV. Each energy had a search for lower electronic states. rev-vdW-DF2's also tested for a magnet, and the other methods have spin only where it found one. Wavenumbers are with the slab held still, so by the reduced mass the stretch of a bond to one of its atoms is too low, by up to about half where that atom is much the lighter. Reactants and products are each at their lowest found, and apart, from runs that aren't among those timed here. For a metal complex that any cycle doses, a whole silane, H2, O2, O3 and N2O, that is only among the forms in which it lands from the gas. Atoms count as bonded within 1.22 times the sum of their covalent radii plus 0.1 Å, and hollows of different stacking aren't told apart.", "search": "The learned potential PET-MAD began 64 scans, and refined the lowest. Another learned potential climbed from 32 copies of the lowest tops. A second search began from a low pose of Ir(EtCp)(cod)* that DFT had relaxed. DFT tried 4 of the lowest paths, and a lower one may exist. Moves between sites and conformers are taken to be faster than the step. One calculator jumped between all these structures, which is the likely cause of any warning on its trajectory's energy.", "known_errors": ["Against 15 barriers of small molecules on Ru, Rh, Ir and NiAl, derived from measurements (three are those of functionals that match molecular beams, one of them RPBE), the mean absolute error was 0.41 eV (46% of the mean size) in rev-vdW-DF2, 0.50 (55%) in r²SCAN+rVV10, 0.35 (39%) in optB88-vdW and 0.16 (18%) in RPBE. On average rev-vdW-DF2 put the 7 from the gas 0.56 eV (77%) too low, the 5 splittings on the surface 0.29 eV (31%) too low and the 3 recombinations 0.28 eV (22%) too high. In rev-vdW-DF2, 29 differences between them of over 0.2 eV (0.87 on average) were 58% off, and 86% had the right sign. So rev-vdW-DF2 missed our pass mark (0.2 eV and 25%, with differences under 50% off and 85% right in sign). RPBE met it. Trends between faces are barely tested. No measured case had a halogen, a precursor or a large ligand, or was on Mo or a silicide.", "In all 26 whole reactions that were checked against tabulated enthalpies (of metal halides, carbonyls and RuO₄), all four methods put the way from the gaseous precursor to the film too far uphill, by a mean 1.6 to 1.9 eV a molecule (47% to 57% of the mean size). Their spread doesn't show this error, and how it's shared among the steps is unknown.", "A random 162 steps were searched again on PET-MAD alone, about three times as hard and from another seed. In rev-vdW-DF2 its top was over 0.1 eV lower (about 14% of a typical barrier) in 24, and that much higher in 11. Only 10 of the lower ones were converged saddles that lead to the products, and those were at most 0.5 eV lower.", "As a test of the program alone, VASP made r²SCAN+rVV10 single points on the same structures for 1099 steps of smaller fragments without spin. Its barriers differed from our DFT code's by a mean 0.004 eV (0.6% of their mean size), and by at most 0.03."], "outcome": "On the lowest proposed path DFT couldn't converge this step's saddle, so the barrier is only an estimate, which may be too high or too low. The top is no stationary point: DFT relaxed it with its reacting coordinates held where PET-MAD's path was highest, and with springs on any other bond within the adsorbate that was about to part. Its distances from the slab were held too, as a first relaxation slid away from that point or was otherwise unsound. ", "reaction_energy_eV": {"rev-vdW-DF2": -0.66, "r²SCAN+rVV10": -0.64, "optB88-vdW": -0.72, "RPBE": -1.31, "range": "0.67 eV, 80% of their mean size (0.08 eV without RPBE)", "signs": "agree"}, "in_rev-vdW-DF2": {"apart": {"Ir(EtCp)(cod)*": "Ir to 5 Ir; C to 1 Ir (×5)", "O*": "O to 2 Ir", "Ir(EtCp)*": "Ir to 5 Ir; C to 1 Ir (×4)", "cyclo[CH(O)CH2CH2CHCHCH2CH2CH]*": "O to 1 Ir; C to 1 Ir (×3)"}, "at_the_top": {"bonds_to_the_slab_Å": {"Ir1–Ir(s)": [2.58, 2.6, 2.67, 2.68, 2.71], "C9–Ir(s)": [2.08], "C10–Ir(s)": [2.18], "C12–Ir(s)": [2.14], "C16–Ir(s)": [2.19], "C30–Ir(s)": [2.29], "O38–Ir(s)": [1.95, 2.08, 2.28]}, "own_bonds_Å": {"C2–C6": 1.52, "C6–C9": 1.53, "C9–C10": 1.51, "C10–C12": 1.5, "Ir1–C14": 2.08, "C12–C14": 1.52, "C9–C16": 1.51, "C14–C16": 1.51, "C18–C20": 1.36, "C20–C22": 1.5, "C22–C25": 1.56, "C25–C28": 1.51, "C28–C30": 1.4, "C30–C32": 1.52, "C18–C35": 1.5, "C32–C35": 1.56}, "bader_charge_e": -0.78, "bader_charges_e": {"Ir1": 0.14, "C2": 0.01, "C6": 0.06, "C9": -0.09, "C10": -0.09, "C12": -0.09, "C14": -0.1, "C16": -0.11, "C18": 0.01, "C20": -0.1, "C22": 0.05, "C25": 0.04, "C28": -0.06, "C30": -0.09, "C32": 0.04, "C35": 0.04, "O38": -0.78}, "work_function_eV": {"clean": 5.53, "with_it": 4.16}, "d_band_centre_of_the_bonded_atoms_when_clean_eV": -2.11, "largest_move_of_a_slab_atom_Å": 0.32}}, "notes": ["Whatever has over nine atoms other than H is in a wider cell than the rest. Each energy is taken against its own cell's clean slab."], "doubts": ["Some of these results are doubtful; see the notes after them."], "notes_on_the_results": {"doubts": ["Ir(EtCp)(cod)* has a ring that lies on the slab, and holds its Ir by only one carbon, so it's well on the way to splitting.", "Ir(EtCp)* has a ring that lies on the slab, and holds its Ir by only one carbon, so it's well on the way to splitting."]}, "run_times": ["a search for a fragment's poses with the learned potential PET-MAD (157 atoms): 911 s on 16 vCPUs (AMD EPYC).", "a search for a step's saddles with the learned potential PET-MAD, 2 runs (158 atoms): 8,578 to 11,097 s each on 16 vCPUs (AMD EPYC, Intel Xeon).", "rev-vdW-DF2 search for a saddle and its ends in our DFT code, with the learned potential PET-MAD choosing the steps, 2 runs (158 atoms): 29,964 to 38,165 s each on 16 vCPUs (AMD EPYC, Intel Xeon).", "rev-vdW-DF2 relaxation of a slab in our DFT code (120 atoms): 117 s on 16 vCPUs (AMD EPYC).", "rev-vdW-DF2 single point on a slab in our DFT code, with a search for lower electronic states, 3 runs (120 to 158 atoms): 104 to 903 s each on 16 vCPUs (AMD EPYC, Intel Xeon).", "r²SCAN+rVV10 single point on a slab in our DFT code, with a search for lower electronic states, 2 runs (120 to 158 atoms): 311 to 536 s each on 16 vCPUs (AMD EPYC, Intel Xeon).", "optB88-vdW single point on a slab in our DFT code, with a search for lower electronic states, 2 runs (120 to 158 atoms): 120 to 209 s each on 16 vCPUs (AMD EPYC, Intel Xeon).", "RPBE single point on a slab in our DFT code, with a search for lower electronic states, 2 runs (120 to 158 atoms): 76 to 164 s each on 16 vCPUs (AMD EPYC, Intel Xeon).", "searches for saddles and their ends with a learned potential, and not DFT (158 atoms): 71 s on one shared H100.", "rev-vdW-DF2 relaxation of a held top in our DFT code, with the learned potential PET-MAD choosing the steps (158 atoms): 412 s on 16 vCPUs (Intel Xeon).", "rev-vdW-DF2 force constants of an adsorbate by finite differences in our DFT code, 7 runs (158 atoms): 1,427 to 5,230 s each on 16 vCPUs (AMD EPYC, Intel Xeon)."]}